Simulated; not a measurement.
{"formula": "SnB4O7", "space_group": "Pmn2_1", "property": "point defect", "of": {"defect": "interstitial O"}, "method": {"name": "r²SCAN supercell at one k-point, searched from several starting structures in PBEsol, corrected for its size, and set against HSE06's band edges", "program": "VASP 6.6.1, with our DFT code for the band edges and the permittivity, and pydefect 0.10.1 for the correction"}, "notes": ["Charges from +2 to −2 were calculated, in a supercell of 120 atoms whose images lie 9.6 Å apart. There, at one mean-value k-point, away from Γ, VASP relaxed 16 defect structures with PBEsol, and then, with r²SCAN, the best at each charge that the defect held. A relaxation stops, often at its first step in the second functional, once it is predicted to gain under 4 meV more in the first or 8 meV in the second, and that gain is counted. One that runs out of steps may have up to 50 meV left. The size correction (after Kumagai and Oba) uses a static permittivity of 13 to 27 by axis.", "The remaining notes are on the crystal's structure and ground state.", "The measured crystal that matches it was made under high pressure, and may be only metastable at normal pressure.", "The gap in r²SCAN is typically 20 to 30% too narrow, by our tests."], "caution": "Some of these results are doubtful; see the notes after them.", "values": {"host_band_gap_eV": 4.79, "stable_charges": [1, 0, -2], "further_charges_may_be_stable": true, "transition_levels": [{"charges": "+1/0", "above_valence_band_eV": 0.42, "below_conduction_band_eV": 4.37}, {"charges": "0/-2", "above_valence_band_eV": 2.7, "below_conduction_band_eV": 2.09}], "formation_energy_with_fermi_level_at_valence_band_top_eV": {"+2": 4.46, "+1": 3.72, "0": 4.14, "-1": 6.92, "-2": 9.54}, "formation_energy_with_fermi_level_in_mid_gap_eV": 4.14, "growth_for_these_energies": {"favours_the_defect": "most", "chemical_potentials_from_elements_at_0_K_eV": {"O": -2.65}, "in_equilibrium_with": ["solid B₂O₃ from the Materials Project", "solid SnO₂ from the Materials Project"]}, "opposite_growth": {"chemical_potentials_from_elements_at_0_K_eV": {"O": -2.96}, "in_equilibrium_with": ["elemental Sn", "solid B₂O₃ from the Materials Project"], "adds_to_formation_energy_eV": 0.32}, "unpaired_electrons": {"+1": 1, "0": 0, "-2": 0}, "capture_of_a_carrier": {"charge_before": -2, "captures": "hole", "zero_phonon_line_eV": 2.62, "relaxation_energy_eV": 2.13, "mean_phonon_energy_meV": null, "huang_rhys_factor": null, "classical_barrier_to_nonradiative_capture_eV": null, "emission_peak_if_radiative_eV": null, "emission_width_at_300_K_eV": null}}, "structure": {"cell": {"a": 10.872, "b": 4.451, "c": 4.237}, "sites": [["Sn", "2a", 0, 0.1705, 0], ["B", "4b", 0.1227, 0.6721, 0.445], ["B", "4b", 0.2489, 0.8238, 0.9143], ["O", "2a", 0, 0.768, 0.3361], ["O", "4b", 0.1382, 0.7273, 0.7744], ["O", "4b", 0.143, 0.3591, 0.3645], ["O", "4b", 0.2189, 0.8713, 0.2684]], "relaxed_in": "r²SCAN", "starting_structure": "a measured one from the Crystallography Open Database"}, "ground_state": {"method": "r²SCAN", "program": "our DFT code", "energy_above_hull_meV_per_atom": 0, "magnetic_order": "none"}, "notes_on_the_results": {"notes": ["Aligned by the mean electrostatic potential, HSE06's valence-band top lies 0.54 eV below r²SCAN's, and its conduction-band bottom 0.20 eV above r²SCAN's, whose gap is 4.05 eV with the supercell's settings. These values leave out spin–orbit coupling, which narrows the ground state's gap by 0.05 eV. Unless it is said below, a deep level stays put while those edges move, so its depth changes by that edge's shift.", "The level (0/−2) takes more than one electron at once, but there the charge −1 lies 0.08 eV higher, so near that a negative U isn't shown.", "At a charge of −2, it has 2 B at 1.46 Å and 1 Sn at 2.06 Å, and 2 B atoms have moved 0.7 Å towards it. At a charge of 0, it has 1 Sn at 1.81 Å. At a charge of +1, with one unpaired electron and 65% of the atoms' spin on one O, it has 1 Sn at 1.90 Å and 2 O at 2.22 Å.", "At a charge of +2 it or the atoms near it can rearrange, but the best such structure that was found misses being stable by 0.75 eV where it comes nearest: it has 1 O at 1.45 Å, and one Sn atom has moved 1.1 Å away from it.", "From its element at 0 K, whatever else that would form, it costs 2.64 eV less.", "At a charge of −2 the defect can capture a hole from the valence-band top, which frees 2.62 eV. The atoms then rearrange, by 22.3 amu^½ Å in mass-weighted distance, and give 2.13 eV to phonons, so the emission peaks at 0.49 eV. Of that relaxation, 0.24 eV is the correction for the cell's size, mostly for the ions' polarisation beyond it. The motion and its forces are only those within the cell. An atom moves by 1.5 Å or more, so that distance is too long if a like site lies nearer. By the forces that set off that motion, the phonons' mean energy is 22 meV, and so the Huang–Rhys factor is 99. That makes the band 0.50 eV wide at half its height in the cold, and 0.80 eV at 300 K. The two states' parabolas cross 0.03 eV up, which is the classical barrier to capture without light. Any error in HSE06's gap passes into these energies. This capture is at the level (−1/−2), 2.62 eV above the valence-band top and 2.17 eV below the conduction-band bottom. That isn't among the levels above, since the state at a charge of −1 misses being stable by 0.08 eV where it comes nearest. In that state, with one unpaired electron and 62% of the atoms' spin on one Sn and one O, it has 2 Sn at 1.89 to 2.08 Å. One pair of parabolas doesn't describe so long a move, so the phonons' energy, the Huang–Rhys factor and the barrier can't be trusted. By these energies so much of what the capture frees goes to phonons that it would hardly give light, so its peak and width are only for information. The hole is taken from its band's edge, though by this method it first traps itself in this crystal, by 0.60 eV, which would lower the zero-phonon line by as much. In our tests in GaN, this method's emission peaks were 0.15 to 0.9 eV too low.", "O₂ is taken as no richer than at 1000 K and 1 bar, and all else is at 0 K. With the Fermi level less than 0.02 eV below the conduction-band bottom its energy is below zero, so it would form until it had pushed the Fermi level back.", "The level (+1/0) lies inside r²SCAN's own valence band, and would leave the gap if it moved with that edge to HSE06's. By this method, the last hole at a charge of +1 is bound hardly more deeply, if at all, than one that traps itself in the perfect crystal, which gains 0.60 eV with its self-interaction avoided. So it may belong or pass to the host, and that charge may not be stable. Each charge's spin was chosen at a k-point that splits degenerate levels, and in PBEsol unless another came close there, so a higher one may be the true one. Only its likeliest places were calculated, so a lower one may have been missed. Only the nearest neighbours are listed, so longer bonds may be left out. HSE06 often makes so wide a gap too narrow, by a few tenths of an eV or, in the widest, by over 2 eV, so levels may lie further from one edge or both than is given, and one just inside the true gap may be missed. The edges' error also passes into the formation energies of charged states, and of those with a shallow or localised carrier."], "on_the_method": {"known_error": "This sort of defect wasn't checked systematically, but donors' levels deeper than 0.1 eV were 0.4 eV from measured ones on average, and anion vacancies' 0.6 eV; formation energies were 0.5 eV off for Schottky and Frenkel pairs, nearly all in halides, and a like calculation of neutral oxygen vacancies was 0.8 eV off."}}, "run_times": {"this_property": ["Our DFT code, r²SCAN single point (24 atoms, 60 k-points): 15 s on 4 vCPUs (AMD EPYC).", "Our DFT code, HSE06 single point with band energies (24 atoms, 36 k-points, bands at 1 k-point): 51 s on 16 vCPUs (AMD EPYC).", "Our DFT code, r²SCAN single point with band energies (24 atoms, 147 k-points, bands at 4 k-points): 25 s on 4 vCPUs (AMD EPYC).", "Our DFT code, r²SCAN DFPT Γ-point phonons, permittivity and Born charges with their ground state (24 atoms, 60 k-points, further k-points of its own for the field's response): 56 s on 16 vCPUs (AMD EPYC).", "pydefect, finite-size charge corrections, 17 runs: 2 to 4 s each on 4 vCPUs (AMD EPYC), summing to 45 s.", "Its runs, timed or not, include those on the perfect crystal, and any on an element, but not those behind its hull of competing phases."]}}